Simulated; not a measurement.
{"material": "amorphous SiO₂/largely crystalline HfO₂ with an oxide layer of 75% Y and 25% Ti", "family": "dipole layers between amorphous silica and largely crystalline hafnia", "design": {"dopant": "Ti", "codopant": "Y", "share": 75}, "added_cations_1e14_per_cm2": {"Ti": 1.81, "Y": 5.44}, "method": "Learned potentials made this structure. NEP89 quenched the two films, and PET-MAD relaxed them, and then, with every mass set to 25 u, melted the middle of the stack at 5000 K, held it at 3200 K for 4.5 ps, cooled it to 1400 K in 9 ps and then to 100 K, and relaxed it. r²SCAN at 500 eV (PAW, Γ point, dipole correction) then relaxed it for up to 12 steps, towards 0.12 eV/Å. Atoms tagged 0 stayed where the potentials put them, and those tagged 2 moved as one body. The undoped stacks' and crystalline oxides' values were calculated beforehand in the DFT code, with the same PAW files. A threshold shift is the vacuum step of a blank, which is the same stack with a layer of HfO₂, less this stack's.", "check_against_measurements": "This method missed its check: for six elements, differences between mean shifts were 0.32 V off, where 0.25 was allowed and predicting no change gives 0.44. That supports a large change's direction, and not its size. The other quantities are unchecked. Measured with Ti alone, in other stacks: about +0.25 V for 1 nm of its oxide (Maeng et al., Applied Physics Letters 96, 082905, 2010). Measured with Y alone, in other stacks: −0.14 V for 0.1 nm of its oxide, and −0.22 V for 0.7 nm (Zheng et al., IEEE Transactions on Electron Devices, 2022).", "limits": "There is no silicon channel, gate metal or fixed charge, and the layer was put at the interface by hand. The potentials have no explicit long-range electrostatics. PET-MAD's energies favour large dipoles more than r²SCAN's do, so it probably exaggerates differences between layers. The slab's free faces can set its gap. The melt's height is fixed by an assumed volume for each oxide, which the added thickness mostly repeats.", "note": "This is one small glass. Its step scatters from glass to glass by 0.6 to 1.2 V, depending on the layer, so only the mean of many is a prediction. A state's shares are as the DFT code divides it among the atoms, and another division would give other shares.", "zero_of_the_shifts": "The blank only adds HfO₂ to HfO₂, which should shift nothing, yet its vacuum step lies 0.26 ± 0.05 V from that of the stack with no layer, for an unknown cause. So the zero of these shifts is unsure by about that much, and those from the blank were mostly more negative than the measured ones. This layer's mean shift is negative from the blank and positive from the stack with no layer, so the calculation doesn't show which way it moves a threshold.", "threshold_shift_of_all_cells_V": {"mean": -0.217, "standard_error": 0.07, "cells": 128, "mean_from_the_stack_with_no_layer": 0.047}, "r2SCAN": {"vacuum_step_hafnia_less_silica_eV": -0.948, "slab_gap_eV": 3.568, "highest_filled_state_shares": {"O": 0.95, "Si": 0.0, "Hf": 0.05, "Ti": 0.0, "Y": 0.01}, "lowest_empty_state_shares": {"O": 0.18, "Si": 0.0, "Hf": 0.02, "Ti": 0.78, "Y": 0.01}, "threshold_shift_V": -0.644, "largest_force_left_eV_per_angstrom": 0.091, "dopants": {"Ti": {"effective_coordination_number": 4.43, "oxygen_bond_angstrom": 1.888, "share_of_its_oxygens_on_Si": 0.22, "share_of_its_oxygens_on_Hf": 0.44}, "Y": {"effective_coordination_number": 5.32, "oxygen_bond_angstrom": 2.279, "share_of_its_oxygens_on_Si": 0.27, "share_of_its_oxygens_on_Hf": 0.59}}, "Si_O_Si_bridges": 45, "oxygens_on_one_Si": 6, "O_O_bonds": 0}, "structure_from_the_learned_potentials": {"cell_angstrom": [10.5, 10.5, 29.0], "elements": "O O O Si O O Si O O Si Si Si O O Si Si O Si O Si O Si Si Si O O Si O Si O O O Si Si O O Si O O Si O O Si O O O O O O O O O O Si O Si Si O O Si O O O O O O O O Si O O O O O O O Hf Hf Hf Hf Hf Hf O Hf O Hf O O O O Hf O Hf O O O Hf O O Hf O O O O O O Hf Hf O O O O Hf Hf O O O O O O O O O O Hf O O O O O Hf Hf Hf Hf O Hf O Hf O O O O O Hf O Ti Y Y O O O O Y Y O Ti O O O O O O O Y Y", "tags": "100100001000001110111101111100100010100001000010111100110001100001110101211222212111111212221122221122111111212121212111212221212211222212121221111111111111111111111", "positions_angstrom": [[6.021, 6.168, 13.851], [1.394, 6.51, 7.296], [8.62, 4.161, 5.039], [9.963, 7.548, 10.965], [8.257, 10.079, 8.578], [5.277, 7.773, 5.51], [3.845, 8.242, 6.078], [9.301, 0.424, 6.477], [4.898, 8.328, 10.014], [4.896, 7.31, 8.789], [1.675, 0.043, 8.664], [8.517, 4.153, 8.167], [9.757, 8.275, 7.21], [2.667, 0.768, 7.627], [8.172, 10.136, 10.195], [7.26, 2.334, 10.871], [4.182, 10.205, 11.656], [6.628, 7.547, 6.364], [4.385, 5.934, 9.522], [2.736, 0.407, 11.65], [4.089, 2.172, 9.791], [5.064, 7.325, 13.34], [4.367, 3.67, 6.081], [5.395, 9.256, 11.22], [9.06, 8.944, 10.837], [7.981, 3.67, 11.477], [7.912, 5.221, 10.962], [1.789, 9.479, 15.119], [2.022, 5.938, 5.914], [6.277, 7.185, 7.931], [6.614, 10.043, 10.589], [3.202, 4.806, 5.947], [3.911, 0.792, 6.617], [8.727, 9.536, 7.128], [6.564, 2.605, 9.392], [3.847, 7.892, 7.682], [1.992, 0.464, 14.442], [3.892, 2.138, 5.659], [4.679, 3.568, 7.671], [0.535, 7.675, 8.017], [0.061, 2.708, 6.208], [5.895, 2.11, 11.784], [7.195, 4.681, 5.709], [7.486, 8.92, 6.297], [1.434, 8.998, 8.26], [0.747, 5.16, 5.197], [1.029, 1.765, 14.663], [3.81, 9.864, 5.836], [10.469, 7.156, 9.458], [8.39, 1.164, 10.792], [1.35, 5.156, 13.885], [6.386, 5.737, 11.132], [7.202, 4.192, 7.247], [10.064, 4.243, 5.858], [4.041, 7.93, 14.412], [4.774, 5.639, 11.073], [5.148, 2.332, 8.599], [7.341, 6.294, 5.648], [0.371, 0.977, 8.463], [4.422, 2.599, 11.307], [2.064, 0.166, 10.222], [2.702, 7.331, 5.324], [9.688, 4.899, 7.31], [8.979, 2.593, 8.283], [5.714, 4.137, 5.231], [8.959, 6.305, 11.584], [3.088, 2.004, 12.029], [8.299, 5.092, 9.42], [9.943, 1.676, 7.332], [4.077, 6.633, 12.17], [5.21, 1.019, 7.613], [1.813, 10.441, 12.861], [9.904, 0.84, 23.961], [9.599, 7.637, 17.842], [2.856, 1.721, 20.245], [1.154, 3.233, 21.945], [2.907, 4.651, 22.427], [1.154, 1.988, 23.533], [8.16, 7.233, 23.536], [10.048, 5.628, 18.526], [6.406, 4.652, 22.426], [8.235, 3.185, 19.757], [6.363, 5.688, 16.51], [8.264, 8.387, 19.785], [3.146, 0.373, 16.719], [2.824, 0.346, 18.733], [4.343, 6.97, 18.376], [8.166, 8.482, 21.954], [10.255, 7.58, 14.796], [1.156, 5.761, 22.146], [9.907, 9.897, 22.439], [1.158, 8.482, 21.953], [1.13, 2.886, 19.949], [10.137, 4.933, 16.508], [9.91, 8.529, 23.916], [2.906, 8.531, 23.909], [8.156, 1.986, 23.531], [2.904, 3.283, 23.901], [4.866, 3.504, 14.919], [6.17, 5.572, 18.46], [9.905, 3.282, 23.907], [4.655, 0.512, 22.142], [9.974, 9.659, 20.156], [7.947, 9.914, 18.365], [6.378, 9.637, 20.329], [2.072, 7.094, 16.292], [4.858, 8.33, 19.84], [0.287, 8.543, 16.469], [4.657, 5.765, 22.138], [5.895, 1.145, 16.394], [6.403, 3.282, 23.897], [1.0, 4.036, 18.322], [2.904, 9.899, 22.435], [6.254, 0.552, 18.268], [2.91, 6.088, 23.954], [6.282, 4.4, 20.29], [8.158, 0.509, 22.147], [9.962, 4.397, 20.295], [10.11, 10.389, 16.674], [1.106, 1.421, 18.357], [2.905, 0.842, 23.957], [8.115, 4.872, 18.546], [1.153, 0.51, 22.148], [4.653, 3.239, 21.943], [6.405, 9.9, 22.435], [6.629, 7.207, 19.598], [6.407, 6.089, 23.954], [4.367, 1.715, 18.299], [8.161, 3.233, 21.945], [8.158, 5.762, 22.143], [9.684, 0.535, 18.518], [4.547, 3.084, 19.855], [4.654, 1.988, 23.527], [4.659, 7.235, 23.533], [9.906, 6.087, 23.959], [9.907, 4.648, 22.431], [6.548, 1.958, 19.631], [1.157, 7.234, 23.537], [2.913, 4.296, 20.274], [6.408, 8.531, 23.907], [1.441, 6.468, 19.015], [4.657, 8.487, 21.951], [6.403, 0.842, 23.955], [0.996, 8.156, 19.854], [8.797, 2.214, 17.913], [6.301, 4.728, 14.98], [2.774, 5.316, 17.693], [0.368, 2.774, 16.582], [4.731, 9.628, 18.297], [0.67, 7.67, 11.971], [7.934, 4.248, 14.547], [2.633, 3.318, 16.29], [2.727, 3.454, 14.097], [1.775, 7.395, 13.782], [3.477, 1.212, 14.511], [4.215, 1.859, 16.217], [4.243, 4.186, 11.574], [1.614, 9.139, 18.127], [9.732, 7.07, 20.212], [9.822, 1.864, 20.189], [2.935, 9.306, 20.266], [4.677, 4.266, 18.209], [5.895, 8.46, 12.529], [3.558, 8.618, 16.487], [9.718, 5.514, 14.517]]}, "structure_after_r2SCAN": {"cell_angstrom": [10.5, 10.5, 29.0], "elements": "O O O Si O O Si O O Si Si Si O O Si Si O Si O Si O Si Si Si O O Si O Si O O O Si Si O O Si O O Si O O Si O O O O O O O O O O Si O Si Si O O Si O O O O O O O O Si O O O O O O O Hf Hf Hf Hf Hf Hf O Hf O Hf O O O O Hf O Hf O O O Hf O O Hf O O O O O O Hf Hf O O O O Hf Hf O O O O O O O O O O Hf O O O O O Hf Hf Hf Hf O Hf O Hf O O O O O Hf O Ti Y Y O O O O Y Y O Ti O O O O O O O Y Y", "tags": "100100001000001110111101111100100010100001000010111100110001100001110101211222212111111212221122221122111111212121212111212221212211222212121221111111111111111111111", "positions_angstrom": [[5.735, 5.898, 13.9], [1.394, 6.51, 7.296], [8.62, 4.161, 5.039], [9.965, 7.512, 10.956], [8.257, 10.079, 8.578], [5.277, 7.773, 5.51], [3.845, 8.242, 6.078], [9.301, 0.424, 6.477], [4.912, 8.291, 10.037], [4.896, 7.31, 8.789], [1.675, 0.043, 8.664], [8.517, 4.153, 8.167], [9.757, 8.275, 7.21], [2.667, 0.768, 7.627], [8.196, 10.104, 10.212], [7.236, 2.327, 10.877], [4.205, 10.124, 11.683], [6.628, 7.547, 6.364], [4.37, 5.912, 9.464], [2.743, 0.288, 11.68], [4.086, 2.1, 9.78], [4.879, 7.125, 13.362], [4.367, 3.67, 6.081], [5.411, 9.132, 11.311], [9.187, 8.974, 10.809], [7.952, 3.673, 11.469], [7.856, 5.223, 10.944], [1.567, 9.185, 15.122], [2.022, 5.938, 5.914], [6.277, 7.185, 7.931], [6.7, 9.864, 10.752], [3.202, 4.806, 5.947], [3.911, 0.792, 6.617], [8.727, 9.536, 7.128], [6.554, 2.618, 9.393], [3.847, 7.892, 7.682], [1.841, 0.165, 14.466], [3.892, 2.138, 5.659], [4.679, 3.568, 7.671], [0.535, 7.675, 8.017], [0.061, 2.708, 6.208], [5.878, 2.058, 11.779], [7.195, 4.681, 5.709], [7.486, 8.92, 6.297], [1.434, 8.998, 8.26], [0.747, 5.16, 5.197], [0.865, 1.453, 14.708], [3.81, 9.864, 5.836], [10.483, 7.124, 9.448], [8.353, 1.151, 10.769], [1.186, 4.862, 13.99], [6.325, 5.71, 11.121], [7.202, 4.192, 7.247], [10.064, 4.243, 5.858], [3.832, 7.689, 14.44], [4.711, 5.573, 11.017], [5.148, 2.332, 8.599], [7.341, 6.294, 5.648], [0.371, 0.977, 8.463], [4.393, 2.52, 11.306], [2.08, 0.126, 10.227], [2.702, 7.331, 5.324], [9.688, 4.899, 7.31], [8.979, 2.593, 8.283], [5.714, 4.137, 5.231], [8.874, 6.344, 11.523], [3.102, 1.886, 12.079], [8.261, 5.085, 9.408], [9.943, 1.676, 7.332], [3.959, 6.535, 12.103], [5.21, 1.019, 7.613], [1.787, 10.271, 12.846], [9.654, 0.441, 24.069], [9.446, 7.302, 17.943], [2.618, 1.342, 20.35], [0.904, 2.834, 22.053], [2.657, 4.252, 22.534], [0.904, 1.589, 23.641], [7.91, 6.834, 23.644], [9.822, 5.246, 18.64], [6.156, 4.253, 22.534], [7.987, 2.814, 19.864], [6.151, 5.366, 16.595], [8.02, 8.002, 19.902], [2.916, 0.04, 16.803], [2.59, -0.017, 18.83], [4.118, 6.599, 18.469], [7.916, 8.083, 22.062], [10.076, 7.224, 14.881], [0.906, 5.362, 22.254], [9.657, 9.498, 22.547], [0.908, 8.083, 22.061], [0.892, 2.509, 20.058], [9.926, 4.524, 16.617], [9.66, 8.13, 24.024], [2.656, 8.132, 24.017], [7.906, 1.587, 23.639], [2.654, 2.884, 24.009], [4.664, 3.212, 15.049], [5.932, 5.204, 18.549], [9.655, 2.883, 24.014], [4.405, 0.113, 22.25], [9.73, 9.282, 20.258], [7.707, 9.534, 18.476], [6.114, 9.267, 20.425], [1.877, 6.8, 16.372], [4.609, 7.954, 19.937], [0.084, 8.229, 16.551], [4.408, 5.366, 22.246], [5.684, 0.777, 16.532], [6.153, 2.883, 24.005], [0.777, 3.666, 18.434], [2.654, 9.5, 22.543], [6.016, 0.178, 18.415], [2.661, 5.689, 24.062], [6.032, 4.035, 20.387], [7.908, 0.11, 22.255], [9.725, 4.016, 20.396], [9.903, 10.075, 16.771], [0.863, 1.05, 18.475], [2.655, 0.443, 24.065], [7.882, 4.513, 18.657], [0.903, 0.111, 22.256], [4.403, 2.84, 22.051], [6.155, 9.501, 22.543], [6.39, 6.844, 19.679], [6.157, 5.69, 24.062], [4.142, 1.346, 18.412], [7.911, 2.834, 22.053], [7.908, 5.363, 22.25], [9.424, 0.168, 18.631], [4.308, 2.724, 19.96], [4.404, 1.589, 23.635], [4.409, 6.836, 23.641], [9.656, 5.688, 24.067], [9.657, 4.249, 22.539], [6.297, 1.585, 19.776], [0.907, 6.835, 23.645], [2.671, 3.926, 20.378], [6.158, 8.132, 24.014], [1.207, 6.113, 19.118], [4.407, 8.088, 22.058], [6.153, 0.443, 24.063], [0.748, 7.804, 19.936], [8.517, 1.838, 18.046], [6.073, 4.463, 15.032], [2.543, 4.976, 17.801], [0.204, 2.356, 16.686], [4.489, 9.257, 18.393], [0.65, 7.533, 11.996], [7.695, 4.006, 14.567], [2.413, 2.973, 16.398], [2.546, 3.15, 14.223], [1.587, 7.085, 13.856], [3.324, 0.904, 14.61], [4.032, 1.517, 16.327], [4.213, 4.108, 11.486], [1.392, 8.791, 18.206], [9.482, 6.69, 20.306], [9.573, 1.485, 20.297], [2.686, 8.936, 20.367], [4.443, 3.896, 18.303], [5.775, 8.275, 12.634], [3.361, 8.3, 16.551], [9.554, 5.158, 14.664]]}, "run_times": ["melt and quench of 2 cells with the learned potential PET-MAD, 64 runs (165 atoms): 2,120 to 9,281 s each on 4 vCPUs (AMD EPYC, Intel Xeon).", "r²SCAN relaxation, 128 runs (165 atoms): 113 to 1,138 s each on 16 vCPUs (AMD EPYC, Intel Xeon).", "HSE06 single point, 4 runs (165 atoms): 720 to 931 s each on 16 vCPUs (Intel Xeon)."]}